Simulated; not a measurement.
{"formula": "Cs2CrO4", "space_group": "Pnma", "property": "relaxed structure and ground state", "method": {"name": "vdW-DF-cx", "program": "VASP 6.6.1", "in_general": "The crystal is relaxed with density functional theory in VASP, a plane-wave PAW code, using vdW-DF-cx, a nonlocal van der Waals functional, with spin. DFT starts from a learned potential's guess (PET-MAD or PET-OMat) where that lies near the starting structure, and from the starting structure too where the guess goes far. A few collinear magnetic orders are tried wherever a moment survives, and the relaxation keeps the starting symmetry unless such an order lowers it. All this is at 0 K, for perfectly ordered crystals, without zero-point energy, spin–orbit coupling or a Hubbard U. VASP gives the energies, forces and stresses, and our own optimiser moves the atoms and the cell, with the stress corrected for the finite cutoff."}, "structure": {"cell": {"a": 8.416, "b": 6.246, "c": 11.128}, "sites": [["Cs", "4c", 0.0164, 0.25, 0.1931], ["Cs", "4c", 0.3326, 0.25, 0.9101], ["Cr", "4c", 0.2639, 0.25, 0.5799], ["O", "4c", 0.2073, 0.25, 0.4374], ["O", "4c", 0.4594, 0.25, 0.5882], ["O", "8d", 0.193, 0.0334, 0.646]], "relaxed_in": "vdW-DF-cx", "starting_structure": "a measured one from the Crystallography Open Database", "before_relaxation": {"space_group": "Pnma", "cell": {"a": 8.363, "b": 6.226, "c": 11.135}, "sites": [["Cs", "4c", 0.019, 0.25, 0.2], ["Cs", "4c", 0.322, 0.25, 0.917], ["Cr", "4c", 0.242, 0.25, 0.583], ["O", "4c", 0.178, 0.25, 0.447], ["O", "4c", 0.433, 0.25, 0.583], ["O", "8d", 0.178, 0.039, 0.65]]}}, "values": {"volume_Å3_per_atom": 20.89, "density_g_per_cm3": 4.34, "formation_energy_eV_per_atom": -2.157, "band_gap_eV": 3.15, "least_direct_gap_eV": 3.17, "magnetic_order": "none"}, "measured": ["Measured at an unlisted temperature: a = 8.363 Å, b = 6.226 Å and c = 11.135 Å (Miller, Zeitschrift für Kristallographie, 1938; COD 1010443). Cells that old were often given in kX units, and so may be 0.2% too short. The relaxed volume is 0.9% larger. In the measured cell, the relaxed fractional coordinates put every atom within 0.27 Å of its measured place."], "notes_on_the_results": {"notes": ["Relaxed Cs₂CrO₄: space group Pnma, 28 atoms in the primitive cell, 20.89 Å³ per atom, 4.34 g/cm³", "Neighbours: Cs1 has 9 O at 2.98 to 3.34 Å. Cs2 has 11 O at 3.14 to 3.74 Å and 4 Cr (1 at 3.63, 1 at 3.72 and 2 at 3.74 Å) [2 more O at 4.44 Å]. Cr has 4 O (3 at 1.65 and 1 at 1.66 Å) [CrO₄ tetrahedron]. O1 has 1 Cr at 1.66 Å and 5 Cs (1 at 2.98, 3 at 3.16 and 1 at 3.58 Å). O2 has 1 Cr at 1.65 Å and 5 Cs at 3.14 to 3.74 Å. O3 has 1 Cr at 1.65 Å and 5 Cs at 3.06 to 3.44 Å.", "DFT ends in this structure both from the starting structure and from a learned potential's guess.", "Formation energy: −2.157 eV per atom, from bcc Cs (space group Im-3m), antiferromagnetic bcc Cr (space group Im-3m) and O₂ molecules.", "Magnetism: no moments survive from a start with parallel spins.", "Band gap (vdW-DF-cx): 3.15 eV, indirect, from a point near k = (0, 0.3, 0) to Γ. The least direct gap is 3.17 eV, at Γ. Here k is in the reciprocal axes of the conventional cell."]}, "run_times": {"this_calculation": ["The learned potential PET-OMat, first guess at the structure, which DFT may not use (28 atoms): 9 s on 4 vCPUs (AMD EPYC).", "VASP, vdW-DF-cx single point, 3 runs (28 atoms): from 2.6 min (12 k-points, spin-polarised, light settings) to 3.5 min (36 k-points) on 32 vCPUs, summing to 8.8 min.", "The learned potential PET-OMat, finite-difference Hessian to precondition DFT's relaxation, 2 runs (28 atoms): 11 to 13 s each on 4 vCPUs (AMD EPYC).", "VASP, vdW-DF-cx relaxation, 2 runs (28 atoms): 7.1 min (8 k-points, 6 steps) and 10 min (12 k-points, 4 steps) on 32 vCPUs (AMD EPYC).", "VASP, vdW-DF-cx single point with band energies (28 atoms, 16 k-points, bands at 98 k-points): 14 min on 32 vCPUs (Intel Xeon).", "Together these used 21 vCPU-hours."]}}